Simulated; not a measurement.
{"formula": "Mg2CrBr6", "space_group": "C2/m", "property": "altermagnetism and spin splitting", "method": {"name": "r²SCAN+U+rVV10 (U = 1 eV on Cr)", "program": "dft", "known_error": "Its classing of a given order agreed with a second analysis for all 137 antiferromagnets in our tests, so it is as sure as the calculated order and structure."}, "notes": ["These values belong to the calculated collinear order, which may well not be the real one, and another order would have others.", "The remaining notes are on the crystal's structure and ground state.", "In our tests on five chlorides and bromides, the gap in r²SCAN with a U was up to 1.5 eV too narrow.", "r²SCAN+U+rVV10 can choose the wrong magnetic order, or give one to a crystal that really has none."], "caution": "The crystal's structure or ground state is in some doubt; see the notes after the results.", "structure": {"cell": {"a": 16.412, "b": 3.879, "c": 7.726, "beta": 104.05}, "sites": [["Mg", "4i", 0.3369, 0, 0.6608], ["Cr", "2a", 0, 0, 0], ["Br", "4i", 0.1606, 0, 0.0918], ["Br", "4i", 0.17, 0, 0.5808], ["Br", "4i", 0.5001, 0, 0.7532]], "relaxed_in": "r²SCAN+U+rVV10 (U = 1 eV on Cr)", "starting_structure": "a calculated one from the Alexandria database"}, "values": {"is_altermagnet": false, "largest_spin_moment_within_a_sphere_μB": 3.58}, "ground_state": {"method": "r²SCAN+U+rVV10", "program": "dft", "energy_above_hull_meV_per_atom": 14, "magnetic_order": "antiferromagnetic", "kind_of_order_is_decided_in_this_method": false}, "notes_on_the_results": {"notes": ["In the calculated order, spins are parallel out to 3.88 Å, and opposed in all of the Cr–Cr pairs at 7.73 Å and in none at 7.76 Å. The real crystal's pattern can be another.", "It isn't an altermagnet, since a translation takes one spin's atoms to the other's, which makes the two spins' bands the same at every k-point. None of the orders that were searched is one.", "The remaining notes are on the crystal's structure and ground state.", "The magnetic order is undecided, since the lowest states are too close to rank with confidence.", "The gap depends on the order: in r²SCAN+U+rVV10 and on the same k-points, another state, with a net moment of 4.0 μB per formula unit, has a gap that is 0.12 eV narrower."]}}